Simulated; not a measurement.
{"formula": "NiPd4", "space_group": "I4/mmm", "property": "magnetocrystalline anisotropy and orbital moments", "method": {"name": "r²SCAN with spin–orbit coupling, in the projected form, by second variation, summed by tetrahedra", "program": "dft", "known_error": "On 20 ferromagnetic metals in our tests, given their measured structures and orders, it had the measured easy direction for 16 and the anisotropy constant within a factor of two for 10, but another order can reverse its sign. r²SCAN has no unique form for spins that can tilt. On 60 random magnets with small cells, in the DFT code but with smearing, older PAW data and coarser k-meshes, the spin–orbit part in its multicollinear form, which we trust less, differed from the projected form's by a median of 21%, and had the other sign for 6. In the projected form, second variation came within 10% of self-consistent runs for 56 of the 58 of those that had both."}, "notes": ["The anisotropy is for 0 K, and includes the dipolar energy. We haven't tested the orbital moments against measurements.", "An element's sites are numbered as they come in the structure.", "The remaining notes are on the crystal's structure and ground state.", "r²SCAN can give a metal moments that are too large, or that the real one lacks, and can choose the wrong order."], "values": {"anisotropy_constant_MJ_per_m3": -0.6, "anisotropy_energy_meV_per_magnetic_atom": -0.26, "easy_plane_at_right_angles_to": "c", "direction_is_clear_of_the_k_point_error": true, "field_that_turns_it_out_of_the_plane_T": 4.3, "spin_magnetisation_T": 0.35, "orbital_moments_μB": {"spins along c": {"Ni": 0.075, "Pd1": 0.029, "Pd2": 0.036}, "spins along a": {"Ni": 0.072, "Pd1": 0.029, "Pd2": 0.039}}}, "structure": {"cell": {"a": 2.746, "c": 18.782}, "sites": [["Ni", "2a", 0, 0, 0], ["Pd", "4e", 0, 0, 0.1968], ["Pd", "4e", 0, 0, 0.4103]], "relaxed_in": "r²SCAN", "starting_structure": "a calculated one from the Alexandria database"}, "ground_state": {"method": "r²SCAN", "program": "dft", "energy_above_hull_meV_per_atom": 2, "magnetic_order": "ferromagnetic"}, "notes_on_the_results": {"notes": ["Spin–orbit coupling is added to the collinear state by second variation. In r²SCAN the spin moments within atomic spheres are Ni 1.11, Pd1 0.22, Pd2 0.35 μB. The magnetic atoms are taken to be those of Ni.", "The spins lie in the plane at right angles to c. Along c they cost 0.263 meV per magnetic atom more, so K = −0.60 MJ/m³, to within about 0.08 from the k-points and how they are summed.", "In meV per magnetic atom, the energy along a less that along c is made of −0.185 from spin–orbit coupling in second variation with smearing, −0.069 from removing the smearing and −0.010 from the dipolar fields between the atoms (without a sample's shape). Half the change in each element's spin–orbit energy is Ni +0.160, Pd −0.307. That splits what two elements cause together equally between them, and would add up to the first part if second order were exact.", "Orbital moments are means over a site's atoms, projected on orthogonalised (Löwdin) atomic orbitals, in second variation, and positive where parallel to the atom's spin.", "As a magnet it has no easy axis, and so no magnetic hardness.", "The dipolar part is summed over the spin density of the run without spin–orbit coupling. It leaves out each atom's field on itself, taking an atom to be all the points that lie nearest to it. With touching spheres as the atoms, it would be −0.009 meV per magnetic atom, in place of −0.010.", "In its projected form, r²SCAN sees the spin density only along the direction that is being tested, so a tilt of the spins away from that direction has no exchange field.", "By the DFT code's own check, the state without spin–orbit coupling may be unstable. No lower one was sought, and it could have another anisotropy.", "The finest k-mesh has 18,225 points. The directions' energies are summed on it by tetrahedra, which have no smearing but converge more slowly with the k-mesh. The density, the spin and orbital moments and the elements' shares have a Gaussian smearing of 0.1 eV. The PAW data and the cutoff, of 528 eV, are the defaults of the DFT code."]}, "run_times": {"this_property": ["r²SCAN single point (5 atoms, 675 k-points, spin-polarised): 13 s on 4 vCPUs (Intel Xeon).", "NumPy and SciPy, dipolar sum over the spin density: 2 s on 4 vCPUs (Intel Xeon).", "r²SCAN single point with force-theorem magnetic anisotropy, continued from the converged state, 2 runs (5 atoms, 675 k-points, spin-polarised): 90 s (5,400-point k-mesh for the non-self-consistent bands) and 3.0 min (18,225-point k-mesh for the non-self-consistent bands) on 4 vCPUs (Intel Xeon).", "Together these used 19 vCPU-minutes."]}}